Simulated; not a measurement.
{"formula": "Sr2Ca3", "space_group": "Ibam", "property": "magnetic ground state among collinear orders", "method": {"name": "r²SCAN", "program": "dft", "known_error": "On metals with no moment on V to Ni or in an f shell in our tests, it told rightly whether a magnet has a net moment or is an antiferromagnet in 4 of 7, gave moments to 7 of 18 that have no magnetic order, and made weak magnets' moments several times too large. Its competing phases and elements may have used any of our builds. Put on one zero, their energies agreed within 0.13 meV per atom in nine of ten, but about one magnetic run in fifty ended in another state."}, "notes": ["The moments are spins alone, and a site's is that within a sphere whose radius is about 0.4 of its atom's shortest bond.", "A label such as Ca1 counts that element's sites, in the structure's order.", "The polarisation is averaged over about 0.1 eV."], "caution": "Some of these results are doubtful; see the notes after them.", "values": {"magnetic_order": "ferromagnetic", "kind_of_order_is_decided_in_this_method": false, "net_moment_μB_per_formula_unit": 0.58, "magnetisation_T": 0.028, "site_moments_μB": {"Ca1": 0.05, "Ca2": 0.07}, "spin_polarisation_at_fermi_level_percent": 20, "list_of_orders": [{"order": "parallel spins", "energy_meV_per_magnetic_atom": 0}, {"order": "no moments", "energy_meV_per_magnetic_atom": 26}]}, "structure": {"cell": {"a": 7.44, "b": 18.462, "c": 7.122}, "sites": [["Sr", "8j", 0.147, 0.1903, 0], ["Ca", "4a", 0, 0, 0.25], ["Ca", "8j", 0.1145, 0.4093, 0]], "relaxed_in": "r²SCAN", "starting_structure": "a calculated one from the Alexandria database"}, "ground_state": {"method": "r²SCAN", "program": "dft", "energy_above_hull_meV_per_atom": 70}, "notes_on_the_results": {"notes": ["A rougher run with slight opposed spins ended close enough in energy to parallel spins that those may not be the lowest, so the kind of order isn't decided.", "By their coarse meshes of k-points, the list's energies can be several meV off.", "Another structure of this formula, one from Alexandria in space group Fdd2, lies 28 meV per atom below the crystal.", "DFT often gives a metal weak moments that the real one lacks, so this one's may not be real.", "This is the lowest state found from seven collinear starts. The list's distances and energies, per Ca, are from rougher runs with fewer k-points, on the structure relaxed from parallel spins. With the two compared states relaxed and with the full k-points, the best other state lies 25 meV per Ca higher. One rougher run, whose opposed spins are slight within the atomic spheres, ended 10.1 meV per Ca above parallel spins, and isn't counted among the other states. So parallel spins may lead by less or not at all."]}}